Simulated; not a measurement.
{"formula": "AgMg2InSe4", "space_group": "I-42m", "property": "point defect", "of": {"defect": "Ag on Mg's site"}, "method": {"name": "HSE06 supercell at one k-point, with the atoms held where r²SCAN+rVV10 left them after a search in PBEsol, and corrected for its size", "program": "VASP 6.6.1, with our DFT code for the band gap and the permittivities, and pydefect 0.10.1 for the correction", "known_error": "This sort of defect wasn't checked systematically, but donors' levels deeper than 0.1 eV were 0.3 eV from measured ones on average, and anion vacancies' 0.5 eV; it binds localised holes less deeply than our study in r²SCAN, by up to 2 eV in the widest gaps."}, "notes": ["Charges from +3 to −3 were calculated, in a supercell of 48 atoms whose images lie 11.2 Å apart. There, at one mean-value k-point, away from Γ, VASP relaxed 18 defect structures with PBEsol, and then, with r²SCAN+rVV10, the best at each charge that the defect held. A relaxation stops, often at its first step in the second functional, once it is predicted to gain under 4 meV more in the first or 8 meV in the second, and that gain is counted. One that runs out of steps may have up to 50 meV left. The size correction (after Kumagai and Oba) uses a static permittivity of 8.0 to 8.3 by axis.", "Where Ag has a partly filled d or f shell, its levels are less sure, since its structures and spins are r²SCAN's, and a hybrid too can misplace such a shell.", "Only the nearest neighbours are listed, so longer bonds may be left out.", "The remaining notes are on the crystal's structure and ground state.", "r²SCAN+rVV10 puts Cu's and Ag's filled d levels too high, so such a compound's gap is typically 0.6 to 1.1 eV too narrow, and can close."], "values": {"host_band_gap_eV": 2.21, "stable_charges": [0, -1], "transition_levels": [{"charges": "0/-1", "above_valence_band_eV": 0.67, "below_conduction_band_eV": 1.54}]}, "structure": {"cell": {"a": 6.051, "c": 11.708}, "sites": [["Ag", "2a", 0, 0, 0], ["Mg", "4d", 0, 0.5, 0.25], ["In", "2b", 0, 0, 0.5], ["Se", "8i", 0.2457, 0.2457, 0.371]], "relaxed_in": "r²SCAN+rVV10", "starting_structure": "a calculated one from the Alexandria database"}, "ground_state": {"method": "r²SCAN+rVV10", "program": "our DFT code", "energy_above_hull_meV_per_atom": 17, "magnetic_order": "none"}, "notes_on_the_results": {"notes": ["VASP then ran HSE06 on four of the defect's structures and on the perfect cell, with the atoms held. Those are the states that were stable in r²SCAN or might become so, and the hybrid hasn't tested any other charge. The valence-band top is the perfect cell's highest level, moved by r²SCAN's step from its k-point to the true top, and the gap of 2.2 eV is HSE06's by our DFT code.", "As the Fermi level rises through the gap, the defect's charge goes from 0 to −1. (0/−1) lies 0.67 eV above the valence-band top and 1.54 eV below the conduction-band bottom. No positive state was found to be stable in the gap (though the crossing (+1/0) lies only 0.01 eV inside the valence band).", "Counting from the valence-band top, the study from r²SCAN+rVV10's energies, in the same gap, has (+1/0) unsettled at 0.23 eV; (0/−1) at 0.94 eV. That study's energy at a charge of 0 isn't plain r²SCAN's, whose self-interaction tends to spread a carrier. The trapped hole's energy is taken from its orbital, as calculated in the same structure without that carrier.", "At a charge of −1, it has 4 Se at 2.63 Å, where Mg had 4 Se at 2.57 Å. At a charge of 0, with one unpaired electron and 68% of the atoms' spin on one Ag and four Se, it has 4 Se at 2.61 Å, where Mg had 4 Se at 2.57 Å.", "With self-interaction taken out, the study in r²SCAN traps a hole 0.94 eV from the valence-band top, at a charge of 0. Methods can differ by half an eV or more on such a carrier, even on one structure."]}, "run_times": {"this_property": ["Our DFT code, r²SCAN single point, 2 runs (8 atoms): 8 s (75 k-points) and 13 s (200 k-points) on 4 vCPUs (AMD EPYC).", "Our DFT code, r²SCAN single point with band energies, 3 runs (8 atoms): from 8 s (75 k-points, bands at 3 k-points) to 15 s (75 k-points, bands at 49 k-points) on 4 vCPUs (AMD EPYC), summing to 34 s.", "Our DFT code, HSE06 single point (8 atoms, 75 k-points): 34 s on 16 vCPUs (AMD EPYC).", "Our DFT code, r²SCAN DFPT Γ-point phonons, permittivity and Born charges with their ground state (8 atoms, 75 k-points, further k-points of its own for the field's response): 42 s on 16 vCPUs (AMD EPYC).", "pydefect, finite-size charge corrections, 26 runs: 2 to 4 s each on 4 vCPUs, summing to 74 s.", "Its runs, timed or not, include those on the perfect crystal, and the semilocal search for the defect's structures."]}}